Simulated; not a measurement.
{"step": "OC(O)C(O)O* → 2 CO2*", "face": "Cu(111)", "about": "Part of a network of reactions for the thermal atomic layer deposition of Cu on itself. The slab was cut from the crystal at rev-vdW-DF2's lattice (a = 3.608 Å), and is 6.2 Å thick, with its lowest 50% of atoms held. In rev-vdW-DF2's tests of this slab with Cl, CO and an adatom, a finer k-mesh than the energies' moved an energy of adsorption by up to 0.02 eV (1.4%), a wider cell (where the site was the same) by 0.03 eV (2.2%), and more held layers by 0.04 eV (3.0%), where the percentages are of those energies' mean size.", "method": "Plane-wave PAW DFT in our DFT code. rev-vdW-DF2 made the structures and vibrations, from starts that learned potentials proposed, and r²SCAN+rVV10, optB88-vdW and RPBE are single points on those structures. optB88-vdW is close kin to rev-vdW-DF2, so their agreement shows little, and RPBE has no dispersion, so it binds large fragments too weakly. A star marks what is adsorbed. Each fragment is alone in its cell on a clean face, where a film that grows is crowded and rough. Energies are electronic, with no zero-point energy unless they say so. The slab is Cu64, with its lowest 32 atoms held, in a cell of 0.90 nm² by 25 Å, with a dipole correction. Its k-mesh is 2×2 shifted for structures and 4×4 shifted for energies, which are extrapolated from a Gaussian smearing of 0.2 eV. Each energy had a search for lower electronic states. rev-vdW-DF2's also tested for a magnet, and the other methods have spin only where it found one. Wavenumbers are with the slab held still, so by the reduced mass the stretch of a bond to one of its atoms is too low, by up to about half where that atom is much the lighter. Reactants and products are each at their lowest found, and apart, from runs that aren't among those timed here. Atoms count as bonded within 1.22 times the sum of their covalent radii plus 0.1 Å, and hollows of different stacking aren't told apart.", "search": "The learned potential PET-MAD began 18 scans and 40 guesses with the bonds half made, and refined the lowest, which it also tried at 24 other places. Another learned potential climbed from 32 copies of the lowest tops. DFT tried 3 of the lowest paths, and a lower one may exist. Moves between sites and conformers are taken to be faster than the step. One calculator jumped between all these structures, which is the likely cause of any warning on its trajectory's energy.", "known_errors": ["Against 15 barriers of small molecules on Ru, Rh, Ir and NiAl, derived from measurements (three are those of functionals that match molecular beams, one of them RPBE), the mean absolute error was 0.41 eV (46% of the mean size) in rev-vdW-DF2, 0.50 (55%) in r²SCAN+rVV10, 0.35 (39%) in optB88-vdW and 0.16 (18%) in RPBE. On average rev-vdW-DF2 put the 7 from the gas 0.56 eV (77%) too low, the 5 splittings on the surface 0.29 eV (31%) too low and the 3 recombinations 0.28 eV (22%) too high. In rev-vdW-DF2, 29 differences between them of over 0.2 eV (0.87 on average) were 58% off, and 86% had the right sign. So rev-vdW-DF2 missed our pass mark (0.2 eV and 25%, with differences under 50% off and 85% right in sign). RPBE met it. Trends between faces are barely tested. No measured case had a halogen, a precursor or a large ligand, or was on Mo or a silicide.", "No measured case had B, Si, P, a bare cluster or a C–C scission, and the error in an energy of formation grows with each atom.", "A random 162 steps were searched again on PET-MAD alone, about three times as hard and from another seed. In rev-vdW-DF2 its top was over 0.1 eV lower (about 14% of a typical barrier) in 24, and that much higher in 11. Only 10 of the lower ones were converged saddles that lead to the products, and those were at most 0.5 eV lower.", "As a test of the program alone, VASP made r²SCAN+rVV10 single points on the same structures for 1099 steps of smaller fragments without spin. Its barriers differed from our DFT code's by a mean 0.004 eV (0.6% of their mean size), and by at most 0.03."], "outcome": "The top is a saddle that was converged on DFT's forces, with a negative curvature along its mode. DFT relaxations from its two sides gave the structures before and after it. Those could stop at 0.05 eV/Å, so either may be a shelf and no true minimum.", "top_above_the_reactants_eV": {"rev-vdW-DF2": 0.74, "r²SCAN+rVV10": 1.05, "optB88-vdW": 0.71, "RPBE": 0.39, "range": "0.66 eV, 91% of their mean size (0.34 eV without RPBE)"}, "reaction_energy_eV": {"rev-vdW-DF2": -0.87, "r²SCAN+rVV10": -0.42, "optB88-vdW": -0.9, "RPBE": -1.93, "range": "1.51 eV, 147% of their mean size (0.48 eV without RPBE)", "signs": "agree"}, "rates": {"about": "By transition-state theory, at kT/h over the highest in free energy of the top and the two sides, with no tunnelling, diffusion or count of equivalent paths. Where two fragments meet, a constant is per site, and is to be multiplied by both coverages. The adsorbate's atoms vibrate harmonically on a rigid slab, with imaginary modes and those under 50 cm⁻¹ raised to that, which understates the entropy of what is loosely bound.", "°C": [200, 300, 400], "forward": {"rev-vdW-DF2_zero_point_change_to_the_top_eV": -0.07, "rev-vdW-DF2_prefactor_over_the_top_at_300_°C_per_s": "1.5e+14", "log10_rate_constant_per_s": {"rev-vdW-DF2": [6.9, 8.3, 9.2], "r²SCAN+rVV10": [3.6, 5.5, 6.9], "optB88-vdW": [7.2, 8.5, 9.5], "RPBE": [10.6, 11.3, 11.9], "range": [7.0, 5.8, 5.0], "range_without_RPBE": [3.6, 3.0, 2.6]}}, "backward": {"rev-vdW-DF2_zero_point_change_to_the_top_eV": -0.06, "rev-vdW-DF2_prefactor_over_the_top_at_300_°C_per_s": "5.2e+09", "log10_rate_constant_per_s": {"rev-vdW-DF2": [-6.8, -3.9, -1.9], "r²SCAN+rVV10": [-5.3, -2.7, -0.9], "optB88-vdW": [-6.8, -3.9, -1.9], "RPBE": [-14.4, -10.2, -7.2], "range": [9.1, 7.5, 6.3], "range_without_RPBE": [1.5, 1.2, 1.0]}}}, "in_rev-vdW-DF2": {"apart": {"OC(O)C(O)O*": "O to 2 Cu (×2); O to 1 Cu", "CO2*": "no bond to the slab"}, "along_the_path": {"before": {"eV_against_the_top_on_the_structures_mesh": -0.68, "parting_C2–C4_Å": 1.54, "bonded": "O to 3 Cu; O to 1 Cu (×2)"}, "top": {"eV_against_the_top_on_the_structures_mesh": 0.0, "parting_C2–C4_Å": 2.03, "bonded": "O to 1 Cu (×2)"}, "after": {"eV_against_the_top_on_the_structures_mesh": -1.54, "parting_C2–C4_Å": 3.47, "bonded": "no bond to the slab"}}, "at_the_top": {"bonds_to_the_slab_Å": {"O5–Cu(s)": [2.11], "O6–Cu(s)": [2.11]}, "own_bonds_Å": {"O1–C2": 1.19, "C2–O3": 1.22, "C4–O5": 1.23, "C4–O6": 1.23}, "bader_charge_e": -0.78, "bader_charges_e": {"O1": -1.05, "C2": 1.94, "O3": -1.13, "C4": 1.69, "O5": -1.11, "O6": -1.11}, "work_function_eV": {"clean": 5.02, "with_it": 5.74}, "d_band_centre_of_the_bonded_atoms_when_clean_eV": -2.44, "largest_move_of_a_slab_atom_Å": 0.07, "wavenumbers_cm-1": "440i 33 46 64 80 88 166 197 224 242 300 550 616 647 1115 1192 1722 2007", "structure_Å": "O1 0.00 0.00 4.51; C2 0.01 -0.03 3.33; O3 0.01 -0.67 2.28; C4 0.06 1.82 2.50; O5 -1.08 2.11 2.13; O6 1.21 2.06 2.14; Cu(s) -1.27 2.05 0.04; Cu(s) 1.38 2.05 0.04"}}, "run_times": ["a search for a fragment's poses with the learned potential PET-MAD (70 atoms): 641 s on 16 vCPUs (Intel Xeon).", "a search for a step's saddles with the learned potential PET-MAD (70 atoms): 850 s on 16 vCPUs (AMD EPYC).", "rev-vdW-DF2 search for a saddle and its ends in our DFT code, with the learned potential PET-MAD choosing the steps, 2 runs (70 atoms): 526 to 936 s each on 16 vCPUs (AMD EPYC, Intel Xeon).", "rev-vdW-DF2 relaxation of a slab in our DFT code (64 atoms): 33 s on 16 vCPUs (AMD EPYC).", "rev-vdW-DF2 single point on a slab in our DFT code, with a search for lower electronic states, 3 runs (64 to 70 atoms): 22 to 346 s each on 16 vCPUs (AMD EPYC).", "r²SCAN+rVV10 single point on a slab in our DFT code, with a search for lower electronic states, 2 runs (64 to 70 atoms): 210 to 428 s each on 16 vCPUs (AMD EPYC, Intel Xeon).", "optB88-vdW single point on a slab in our DFT code, with a search for lower electronic states, 2 runs (64 to 70 atoms): 73 to 98 s each on 16 vCPUs (Intel Xeon).", "RPBE single point on a slab in our DFT code, with a search for lower electronic states, 2 runs (64 to 70 atoms): 50 to 142 s each on 16 vCPUs (AMD EPYC).", "searches for saddles and their ends with a learned potential, and not DFT (70 atoms): 27 s on one shared H100.", "rev-vdW-DF2 force constants of an adsorbate by finite differences in our DFT code (70 atoms): 528 s on 16 vCPUs (AMD EPYC)."]}